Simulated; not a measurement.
{"formula": "SrSiO3", "space_group": "C2/c", "property": "surface energy and band edges", "of": {"face": "(1 1 -1)", "termination": "half a plane of O, with SiO at 1.08 Å, half a plane of O at 1.33 Å and Sr at 1.53 Å beneath it as cut"}, "method": {"name": "r²SCAN on a slab, with HSE06 for the band edges that are marked so", "program": "dft", "known_error": "In our tests on ten faces, ionisation energies were on average 0.4 eV off in HSE06 and 0.8 in r²SCAN, and up to 1.1 and 1.7 too low (MgO), and seven faces' affinities 0.3 and 0.4 eV off on average, and up to 0.9 and 1.2; the surface energy is untested."}, "notes": ["The band edges are the crystal's own, and leave out the face's states in the gap.", "The cut isn't flat, but goes round some atoms.", "The cut breaks 15.4 Sr–O (2.46 to 2.74 Å) bonds per nm², for the two new faces together.", "The slab is bare and stoichiometric. A learned potential (PET-OMat) chose its cut and starting positions, from which r²SCAN relaxed it, with its middle held. A reconstruction may have been missed.", "The remaining notes are on the crystal's structure and ground state.", "The gap in r²SCAN is typically 20 to 30% too narrow, by our tests."], "values": {"surface_energy_J_per_m2": 0.82, "ionisation_energy_eV": 7.13, "electron_affinity_eV": 1.8, "ionisation_energy_hse06_eV": 7.92, "electron_affinity_hse06_eV": 1.5, "gap_at_face_eV": 4.18, "filled_surface_states_above_valence_top_eV": 0.87, "empty_surface_states_below_conduction_bottom_eV": 0.27, "tensile_surface_stress_averaged_over_directions_N_per_m": -0.1, "outer_atoms_move_out_from_slab_middle_A": {"O": -0.16}}, "structure": {"cell": {"a": 12.347, "b": 7.153, "c": 10.89, "beta": 111.61}, "sites": [["Sr", "4c", 0.25, 0.25, 0], ["Sr", "8f", 0.0868, 0.2404, 0.4991], ["Si", "4e", 0, 0.8315, 0.25], ["Si", "8f", 0.1239, 0.4579, 0.2462], ["O", "4e", 0, 0.3686, 0.25], ["O", "8f", 0.0472, 0.0655, 0.8893], ["O", "8f", 0.1067, 0.3105, 0.7482], ["O", "8f", 0.127, 0.4079, 0.1049], ["O", "8f", 0.2224, 0.4058, 0.3846]], "relaxed_in": "r²SCAN", "starting_structure": "a measured one from the Crystallography Open Database", "slab": {"atoms": 90, "thickness_A": 17.2, "surface_cell": {"a": 7.13, "b": 10.95, "gamma": 89.6}}}, "ground_state": {"method": "r²SCAN", "program": "dft", "energy_above_hull_meV_per_atom": 0, "magnetic_order": "none"}, "run_times": {"this_property": ["The learned potential PET-OMat, first guess at the structure, which DFT may not use (30 atoms): 14 s on 4 vCPUs (Intel Xeon).", "The learned potential PET-OMat, screening and relaxations of candidate slabs, 3 runs (at most 128 atoms): from 3.6 min (1 face) to 18 min (13 faces) on 16 vCPUs (AMD EPYC), summing to 27 min.", "r²SCAN relaxation in a fixed cell, 6 runs (cell with vacuum): from 3.2 min (60 atoms, 6 k-points, 6 steps) to 30 min (180 atoms, 4 k-points, 6 steps) on 16 vCPUs, summing to 78 min.", "r²SCAN single point, 10 runs: from 14 s (60 atoms, 16 k-points) to 7.5 min (150 atoms, 6 k-points, cell with vacuum) on 16 vCPUs, summing to 21 min.", "r²SCAN single point, 2 runs (30 atoms): 11 s (36 k-points) and 12 s (30 k-points) on 4 vCPUs (AMD EPYC).", "r²SCAN single point with band energies, 3 runs (cell with vacuum): from 4.2 min (90 atoms, 6 k-points, bands at 17 k-points) to 29 min (180 atoms, 4 k-points, bands at 14 k-points) on 16 vCPUs, summing to 40 min.", "r²SCAN single point with band energies, 2 runs (30 atoms, bands at 1 k-point): 7 s (15 k-points) and 8 s (18 k-points) on 4 vCPUs (AMD EPYC).", "HSE06 single point with band energies (30 atoms, 15 k-points, bands at 1 k-point): 52 s on 16 vCPUs (AMD EPYC).", "HSE06 single point, 2 runs (2 k-points, cell with vacuum): 7.4 min (90 atoms) and 20 min (120 atoms) on 32 vCPUs (AMD EPYC).", "HSE06 single point (60 atoms, 4 k-points, cell with vacuum): 45 min on 16 vCPUs (AMD EPYC).", "Together these used 71 vCPU-hours.", "These runs were for 3 cuts of its faces together."]}}